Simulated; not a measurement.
{"formula": "Ba3CaTa2O9", "space_group": "P-3m1", "property": "band gap", "method": {"name": "HSE06, without phonons or spin–orbit coupling, but for the values that name the coupling", "program": "dft"}, "notes": ["The change that spin–orbit coupling makes to the gap is from HSE06 made self-consistent with it."], "values": {"band_gap_eV": 4.85, "gap_type": "indirect", "valence_top_at": "A", "conduction_bottom_at": "Γ", "least_direct_gap_eV": 5.02, "least_direct_gap_at": "Γ", "band_gap_with_spin_orbit_eV": 4.78, "least_direct_gap_with_spin_orbit_eV": 4.93}, "structure": {"cell": {"a": 5.908, "c": 7.298}, "sites": [["Ba", "1a", 0, 0, 0], ["Ba", "2d", "1/3", "2/3", 0.3324], ["Ca", "1b", 0, 0, 0.5], ["Ta", "2d", "1/3", "2/3", 0.8316], ["O", "3e", 0.5, 0, 0], ["O", "6i", 0.1772, 0.8228, 0.687]], "relaxed_in": "r²SCAN", "starting_structure": "a calculated one from the Materials Project"}, "ground_state": {"method": "r²SCAN", "program": "dft", "energy_above_hull_meV_per_atom": 0, "band_gap_eV": 3.86, "band_gap_with_spin_orbit_eV": 3.78, "magnetic_order": "none"}, "notes_on_the_results": {"on_the_method": {"known_error": "In our tests on 35 oxides of early transition metals to which it gave over 4 eV, HSE06's gap was always wider than the measured one, mostly an edge of absorption, by 1.0 eV on average."}}, "run_times": {"this_property": ["HSE06 single point with band energies (15 atoms, 36 k-points, bands at 2 k-points): 12 s on 16 vCPUs (AMD EPYC).", "HSE06 single point (15 atoms, 18 k-points): 7 s on 16 vCPUs (AMD EPYC).", "HSE06+SOC single point (15 atoms, 18 k-points): 52 s on 16 vCPUs (AMD EPYC).", "Together these used 19 vCPU-minutes."]}}